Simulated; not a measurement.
{"formula": "RbYTe2", "space_group": "P6_3/mmc", "property": "relaxed structure and formation energy", "method": {"name": "r²SCAN+rVV10", "program": "dft", "known_error": "On compounds with a large volume per atom in our tests, it missed measured formation enthalpies by 0.06 eV per atom and volumes by 1.7% on average. Its competing phases and elements may have used any of our builds. Put on one zero, their energies agreed within 0.13 meV per atom in nine of ten, but about one magnetic run in fifty ended in another state."}, "notes": ["A learned potential took the relaxation's first steps, and DFT finished it. No distortion of lower symmetry was looked for, except any that an order of spins or orbitals brings, so the crystal may be unstable against one.", "The values with spin–orbit coupling rest on a further run, with no atom moved. All the others leave it out.", "The hull is built from a list of measured and predicted phases of these elements, in the same method. Most of those were relaxed by a learned potential and then loosely by DFT, which in a few left the potential's cell as it was.", "In our tests the cohesive energies of 22 transition metals missed by 0.4 eV per atom on average, and a compound carries its elements' errors in proportion.", "The formation energy is relative to bcc Rb, hcp Y (ferromagnetic in r²SCAN+rVV10, unlike the real metal; the moments lower that metal by about 40 meV per Y atom) and trigonal Te.", "The gap in r²SCAN+rVV10 is typically 20 to 30% too narrow, by our tests.", "With spin–orbit coupling a gap in r²SCAN+rVV10 is usually too narrow, so it needn't be nearer the real one than the gap without."], "structure": {"cell": {"a": 4.48, "c": 16.929}, "sites": [["Rb", "2c", "1/3", "2/3", 0.25], ["Y", "2a", 0, 0, 0], ["Te", "4f", "1/3", "2/3", 0.6009]], "relaxed_in": "r²SCAN+rVV10", "before_relaxation": {"source": "a calculated one from the Materials Project", "space_group": "P6_3/mmc", "cell": {"a": 4.515, "c": 17.031}, "sites": [["Rb", "2c", "1/3", "2/3", 0.25], ["Y", "2a", 0, 0, 0], ["Te", "4f", "1/3", "2/3", 0.6001]]}}, "values": {"formation_energy_eV_per_atom": -1.657, "energy_above_hull_meV_per_atom": 0, "cohesive_energy_eV_per_atom": 4.2, "band_gap_eV": 1.65, "gap_is_direct": false, "least_direct_gap_eV": 2.47, "density_g_per_cm3": 4.85, "volume_Å3_per_atom": 36.79, "magnetic_order": "none", "formation_energy_with_spin_orbit_eV_per_atom": -1.649, "band_gap_with_spin_orbit_eV": 1.37, "least_direct_gap_with_spin_orbit_eV": 2.22, "dimensions_of_bonding": 3, "is_polar": false, "nearest_neighbours_Å": {"Y–Te": 3.1, "Rb–Te": 3.61}, "neighbours": {"Rb": "6 Te at 3.61 Å [RbTe₆ trigonal prism]", "Y": "6 Te at 3.10 Å [YTe₆ octahedron]", "Te": "3 Y at 3.10 Å and 3 Rb at 3.61 Å"}, "lowest_mixture_of_other_formulas": [{"formula": "RbY5Te8", "space_group": "C2/m", "share_of_atoms": 0.7, "formation_energy_eV_per_atom": -1.658, "structure_is_by_analogy": true}, {"formula": "Rb2Te", "space_group": "Pnma", "share_of_atoms": 0.3, "formation_energy_eV_per_atom": -1.198, "structure_is_from": "the Materials Project"}], "energy_above_that_mixture_meV_per_atom": -137}, "notes_on_the_results": {"notes": ["Through its 6 Te, Y shares edges with 6 Y. That count leaves out Rb.", "Another structure of this formula, one built by analogy with a form of RbSmTe₂, in space group R-3m, lies 3 meV per atom below the crystal, which counts as a tie, and has nearly the same volume.", "The relaxed crystal is itself among the listed phases, one from the Materials Project, and the Materials Project or the COD lists a sample in its space group.", "No moments survive from a start with parallel spins.", "The band gap is indirect, from Γ to M. The least direct gap lies at a point near k = (0.26, 0, 0). Here k is in the reciprocal axes of the conventional cell."]}, "run_times": {"relaxation_and_ground_state": ["r²SCAN+rVV10 single point, 2 runs (8 atoms, 50 k-points): 5 s and 10 s (spin-polarised) on 4 vCPUs (Intel Xeon 6975P-C).", "r²SCAN+rVV10 relaxation, 2 runs (8 atoms): 15 s (50 k-points, 5 steps) and 15 s (243 k-points, 4 steps) on 16 vCPUs (Intel Xeon).", "r²SCAN+rVV10 single point with band energies, 2 runs (8 atoms, 50 k-points): 4 s (bands at 45 k-points) and 4 s (bands at 28 k-points) on 16 vCPUs (Intel Xeon).", "r²SCAN+rVV10 single point with band energies (8 atoms, 50 k-points, bands at 10 k-points): 9 s on 4 vCPUs (Intel Xeon 6975P-C).", "r²SCAN+rVV10+SOC single point with band energies (8 atoms, 50 k-points, bands at 9 k-points): 10 s on 4 vCPUs (AMD EPYC 9R05).", "r²SCAN+rVV10+SOC single point with band energies (8 atoms, 50 k-points, with a search for the band edges over many further k-points): 16 s on 16 vCPUs (Intel Xeon).", "Together these used 17 vCPU-minutes."]}}